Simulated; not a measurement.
{"formula": "Ni2RuPt", "space_group": "P4/mmm", "property": "plasma frequency and Fermi velocity", "method": {"name": "r²SCAN", "program": "The DFT code and BoltzTraP2 26.3.1", "known_error": "In our tests on 28 metals, its plasma frequencies missed the measured ones by 13% in the median and were mostly too high, most of all in the magnets Fe and FeSn, at 1.7 and 2.6 times the measured."}, "notes": ["BoltzTraP2 interpolated the bands from 910 irreducible k-points. The sums over the Fermi surface are at 300 K, without spin–orbit coupling. The plasma frequency is Drude's, unscreened. All electrons are taken to have one mean free path λ, which isn't calculated. Correlations that make electrons heavier are left out."], "structure": {"cell": {"a": 2.644, "c": 7.138}, "sites": [["Ni", "2g", 0, 0, 0.2407], ["Ru", "1c", 0.5, 0.5, 0], ["Pt", "1d", 0.5, 0.5, 0.5]], "relaxed_in": "r²SCAN", "starting_structure": "a calculated one from the Alexandria database"}, "values": {"plasma_frequency_eV": 5.72, "rms_fermi_velocity_1e5_m_per_s": 4.59, "resistivity_times_mean_free_path_1e-16_ohm_m2": 7.47, "lowest_plasma_frequency_eV": 4.7, "highest_plasma_frequency_eV": 6.17, "resistivity_times_mean_free_path_along_best_axis_1e-16_ohm_m2": 6.32, "resistivity_times_mean_free_path_along_worst_axis_1e-16_ohm_m2": 11.7}, "ground_state": {"method": "r²SCAN", "program": "dft", "energy_above_hull_meV_per_atom": 105, "magnetic_order": "none"}, "notes_on_the_results": {"notes": ["The plasma frequency is 6.17 eV in the ab plane and 4.70 along c, with a root mean square of 5.72. On their own k-mesh, these sums have 0.74 states per eV and atom at the Fermi level.", "The resistivity times λ is 6.32 × 10⁻¹⁶ Ω m² in the ab plane and 11.7 along c, with a harmonic mean of 7.47."]}, "run_times": {"this_property": ["r²SCAN single point with band energies, 5 runs (4 atoms, 864 k-points): from 11 s (bands at 164 k-points) to 34 s (bands at 910 k-points) on 4 vCPUs (Intel Xeon), summing to 1.7 min.", "BoltzTraP2, band interpolation and Boltzmann transport, 3 runs (4 atoms, 10 bands): from 7 s (164 irreducible k-points) to 15 s (910 irreducible k-points) on 4 vCPUs (AMD EPYC), summing to 30 s.", "Together these used 8.9 vCPU-minutes."]}}